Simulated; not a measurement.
{"formula": "RbTlIn2Br8", "space_group": "I-4", "property": "effective masses", "method": {"name": "r²SCAN+rVV10 without spin–orbit coupling or phonons, as the bare bands' conductivity masses, averaged over each edge's carriers at 300 K", "program": "The DFT code and BoltzTraP2 26.3.1"}, "notes": ["A carrier's mass is the harmonic mean over directions.", "The distance to the next band is the least at one k-point, among the states within 0.1 eV of the edge.", "Spin–orbit coupling on its heavy atoms can change the masses markedly.", "Coordinates of k are in the reciprocal axes of the conventional cell.", "The remaining notes are on the crystal's structure and ground state.", "Without spin–orbit coupling, the gap in r²SCAN+rVV10 of a halide of Tl or Pb is typically about 10% too narrow.", "With spin–orbit coupling a gap in r²SCAN+rVV10 is usually too narrow, so it needn't be nearer the real one than the gap without."], "caution": "Some of these results are doubtful; see the notes after them.", "structure": {"cell": {"a": 7.252, "c": 16.228}, "sites": [["Rb", "2a", 0, 0, 0], ["Tl", "2c", 0, 0.5, 0.25], ["In", "2b", 0, 0, 0.5], ["In", "2d", 0, 0.5, 0.75], ["Br", "8g", 0.1552, 0.2448, 0.4132], ["Br", "8g", 0.1613, 0.7454, 0.8341]], "relaxed_in": "r²SCAN+rVV10", "starting_structure": "a calculated one from the Alexandria database"}, "values": {"electron_mass_mₑ": 0.98, "electron_masses_by_direction_mₑ": {"in the ab plane": 0.83, "along c": 1.5}, "electron_density_of_states_mass_mₑ": 2.4, "effective_density_of_conduction_states_at_300_K_per_cm3": 9.4e+19, "conduction_bottom_at": "near k = (0.24, 0.38, 1)", "distance_to_the_next_conduction_band_eV": 0.42, "hole_mass_mₑ": 4.4, "hole_masses_by_direction_mₑ": {"in the ab plane": 3.6, "along c": 8.3}, "hole_density_of_states_mass_mₑ": 6.9, "effective_density_of_valence_states_at_300_K_per_cm3": 4.5e+20, "valence_top_at": "near k = (0.14, 0.48, 0)", "distance_to_the_next_valence_band_eV": 0.11}, "ground_state": {"method": "r²SCAN+rVV10", "program": "dft", "energy_above_hull_meV_per_atom": 23, "magnetic_order": "none"}, "notes_on_the_results": {"on_the_method": {"known_error": "We have no test on bands as narrow as its holes', whose masses depend strongly on the functional, and whose real carriers often hop as small polarons."}}, "run_times": {"this_property": ["r²SCAN+rVV10 single point with band energies, 5 runs (12 atoms, 32 k-points): from 16 s (bands at 24 k-points) to 64 s (bands at 320 k-points) on 16 vCPUs (Intel Xeon), summing to 3.1 min.", "r²SCAN+rVV10 single point with band energies (12 atoms, 32 k-points, bands at 2 k-points): 17 s on 4 vCPUs (Intel Xeon).", "BoltzTraP2, band interpolation and Boltzmann transport (12 atoms, 9 bands, 410 irreducible k-points): 5 s on 4 vCPUs (AMD EPYC).", "Together these used 51 vCPU-minutes."]}}